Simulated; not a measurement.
{"formula": "Sc6SiSe2S3", "space_group": "C2/m", "property": "relaxed structure and formation energy", "method": {"name": "r²SCAN", "program": "dft", "known_error": "On compounds other than oxides and halides in our tests, it missed measured formation enthalpies by 0.06 eV per atom and volumes by 1.6% on average. Its competing phases and elements may have used any of our builds. Put on one zero, their energies agreed within 0.13 meV per atom in nine of ten, but about one magnetic run in fifty ended in another state."}, "notes": ["A learned potential took the relaxation's first steps, and DFT finished it. No distortion of lower symmetry was looked for, except any that an order of spins or orbitals brings, so the crystal may be unstable against one.", "The hull is built from a list of measured and predicted phases of these elements, in the same method. Most of those were relaxed by a learned potential and then loosely by DFT, which in a few left the potential's cell as it was.", "In our tests the cohesive energies of 22 transition metals missed by 0.4 eV per atom on average, and a compound carries its elements' errors in proportion.", "The states at the Fermi level are averaged over about 0.1 eV.", "A label such as Sc1 counts that element's sites, in the structure's order.", "The formation energy is relative to hcp Sc (ferromagnetic in r²SCAN, unlike the real metal; the moments lower that metal by about 40 meV per Sc atom), diamond Si, trigonal Se and orthorhombic S₈.", "Our list of phases has no other structure of this formula, so none was compared."], "values": {"formation_energy_eV_per_atom": -1.824, "energy_above_hull_meV_per_atom": 21, "cohesive_energy_eV_per_atom": 5.39, "band_gap_eV": 0.0, "states_at_fermi_level_per_eV_per_atom": 0.43, "unenhanced_sommerfeld_coefficient_mJ_per_K2_per_mol_of_atoms": 1.01, "density_g_per_cm3": 4.0, "volume_Å3_per_atom": 19.08, "magnetic_order": "none", "dimensions_of_bonding": 3, "is_polar": false, "nearest_neighbours_Å": {"Sc–S": 2.6, "Sc–Si": 2.62, "Sc–Se": 2.74}, "neighbours": {"Sc1": "1 Si at 2.62 Å, 3 S (2 at 2.64 and 1 at 2.73 Å), 2 Se at 2.74 Å and 5 Sc (1 at 3.58, 2 at 3.60 and 2 at 3.65 Å)", "Sc2": "3 S (2 at 2.60 and 1 at 2.70 Å), 1 Si at 2.62 Å, 2 Se at 2.75 Å and 11 Sc at 3.60 to 3.88 Å", "Si": "6 Sc at 2.62 Å [octahedron, angles 87 to 93°]", "Se": "6 Sc (2 at 2.74 and 4 at 2.75 Å)", "S1": "6 Sc (4 at 2.60 and 2 at 2.73 Å)", "S2": "6 Sc (2 at 2.60, 2 at 2.64 and 2 at 2.70 Å)"}, "lowest_mixture_of_other_formulas": [{"formula": "Sc2SeS", "space_group": "P6_3/mmc", "share_of_atoms": 0.667, "formation_energy_eV_per_atom": -2.017, "structure_is_by_analogy": true}, {"formula": "Sc4SiS3", "space_group": "I4/mmm", "share_of_atoms": 0.222, "formation_energy_eV_per_atom": -1.817, "structure_is_by_analogy": true}, {"formula": "ScSi", "space_group": "Cmcm", "share_of_atoms": 0.111, "formation_energy_eV_per_atom": -0.87, "structure_is_from": "the Materials Project"}], "energy_above_that_mixture_meV_per_atom": 21}, "structure": {"cell": {"a": 6.551, "b": 11.356, "c": 6.531, "beta": 109.51}, "sites": [["Sc", "4i", 0.2315, 0, 0.7421], ["Sc", "8j", 0.2449, 0.1583, 0.2595], ["Si", "2a", 0, 0, 0], ["Se", "4g", 0, 0.3334, 0], ["S", "2d", 0, 0.5, 0.5], ["S", "4h", 0, 0.1707, 0.5]], "relaxed_in": "r²SCAN", "before_relaxation": {"source": "a calculated one from the Alexandria database", "space_group": "C2/m", "cell": {"a": 6.563, "b": 11.361, "c": 6.548, "beta": 109.55}, "sites": [["Sc", "4i", 0.2307, 0, 0.7405], ["Sc", "8j", 0.2454, 0.1589, 0.2614], ["Si", "2a", 0, 0, 0], ["Se", "4g", 0, 0.3336, 0], ["S", "2d", 0, 0.5, 0.5], ["S", "4h", 0, 0.1707, 0.5]]}}, "notes_on_the_results": {"notes": ["Through its 2 Se and 3 S, each Sc shares edges with 8 Sc, and corners with 9 Sc (Sc–S/Se–Sc 87 to 180°). That count leaves out Si.", "No lower state came from starting with parallel spins."]}, "run_times": {"relaxation_and_ground_state": ["The learned potential PET-MAD, first guess at the structure, which DFT may not use (12 atoms): 10 s on 4 vCPUs (AMD EPYC).", "r²SCAN single point, 2 runs (12 atoms): 14 s (135 k-points, light settings) and 15 s (36 k-points, spin-polarised) on 4 vCPUs (AMD EPYC).", "r²SCAN single point, 3 runs (12 atoms): from 8 s (135 k-points, spin-polarised, light settings) to 12 s (448 k-points) on 16 vCPUs (AMD EPYC), summing to 30 s.", "r²SCAN relaxation (12 atoms, 192 k-points, 5 steps): 19 s on 16 vCPUs (AMD EPYC).", "r²SCAN single point with band energies (12 atoms, 6×6×6 k-mesh, bands at 282 k-points): 18 s on 16 vCPUs (AMD EPYC).", "Together these used 20 vCPU-minutes."]}}